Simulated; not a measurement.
{"series": "the step H in the N vacancy → the vacancy + H on a nearby anion, in a cell of charge +2, at the N vacancy of GaN in a stack of SiO₂ on the polar faces of GaN, by its depth at interface 1, the Ga face, (0001), of GaN under SiO₂", "what_changes": "its depth, and with it the local bonds and strain, which differ from site to site", "about": "These values are gathered from the members' own records, and the series may have further members that aren't given here. A pair of members is compared in the methods that have both. The methods disagree on it if two put it in opposite orders, each by more than any stated margin, and it's otherwise too close to tell if one is within that margin. Signs are counted likewise. A percentage is null where the mean size is within the margin. Agreement between methods doesn't show that they're right.", "quantities": [{"quantity": "the barrier from the start, in eV", "methods_and_checks": ["Plane-wave PAW DFT, with waves that fade out about a cutoff of 510 eV and end at 561, the one k-point (¼, ¼, ¼) and 0.01 eV of Gaussian smearing. A learned potential proposed each route, and r²SCAN and HSE06 each relaxed its ends and its elastic band, unless a member's note says otherwise. The other hybrids are single points on HSE06's path, and the other functionals on r²SCAN's. Each member has its own lowest route, so the partner atoms can differ, as well as what the series changes. A route has a start and an end. Each is this route's own local minimum, with the reactants or the products side by side, and their lowest form can lie well under it. Against 10 measured activation energies of H₂'s reaction with dangling bonds and of the H's loss, with zero-point terms, HSE06 was 0.35 eV off on average (16% of their size). That missed our marks, but beat predicting no change between like cases. The others' mean misses were: HISS 0.36 eV (17%), r²SCAN 0.39 eV (18%). At the Si and Ge of a channel, its barriers counted from H₂ in the gas were on average 0.33 eV too low (21%), and its energies to free an H atom 0.48 eV too high (18%). Some of the measured barriers count from H₂ dissolved in the oxide, which could move that first error by 0.1 eV (6%) either way. Those are all in Si, SiGe, SiC or SiO₂, and no other material's, passivant's or step's energy was checked."], "members": [{"member": "at a depth of 1.3 Å (N133, which was bonded to four Ga)", "note": "The two paths differ in whether Ga118–H267 changes, so some of the functionals' spread may come from that.", "HSE06": 1.33, "HISS": 1.48, "r²SCAN": 1.3}, {"member": "at a depth of 3.9 Å (N101, which was bonded to four Ga)", "note": "The two paths differ in whether Ga115–H267 and Ga118–H267 change, so some of the functionals' spread may come from that.", "HSE06": 2.23, "HISS": 2.5, "r²SCAN": 2.19}, {"member": "at a depth of 6.5 Å (N68, which was bonded to four Ga)", "note": "The two paths differ in whether Ga53–Ga80 changes, so some of the functionals' spread may come from that.", "HSE06": 2.25, "HISS": 2.53, "r²SCAN": 2.2}], "agreement": {"margin": 0.05, "all methods": {"on_each_member's_sign": {"agree": 3, "disagree": 0}, "on_each_pair's_order": {"agree": 2, "disagree": 0, "too_close_to_tell": 1}}, "HISS against HSE06": {"on_each_member's_sign": {"agree": 3, "disagree": 0}, "on_each_pair's_order": {"agree": 2, "disagree": 0, "too_close_to_tell": 1}, "mean_difference": 0.233, "mean_absolute_difference_as_percent_of_the_mean_size": 12.0, "mean_absolute_difference_in_changes_between_members_as_percent_of_their_mean_size": 14.1}, "r²SCAN against HSE06": {"on_each_member's_sign": {"agree": 3, "disagree": 0}, "on_each_pair's_order": {"agree": 2, "disagree": 0, "too_close_to_tell": 1}, "mean_difference": -0.04, "mean_absolute_difference_as_percent_of_the_mean_size": 2.1, "mean_absolute_difference_in_changes_between_members_as_percent_of_their_mean_size": 2.2}}}, {"quantity": "the reverse barrier, in eV", "methods_and_checks": ["Plane-wave PAW DFT, with waves that fade out about a cutoff of 510 eV and end at 561, the one k-point (¼, ¼, ¼) and 0.01 eV of Gaussian smearing. A learned potential proposed each route, and r²SCAN and HSE06 each relaxed its ends and its elastic band, unless a member's note says otherwise. The other hybrids are single points on HSE06's path, and the other functionals on r²SCAN's. Each member has its own lowest route, so the partner atoms can differ, as well as what the series changes. A route has a start and an end. Each is this route's own local minimum, with the reactants or the products side by side, and their lowest form can lie well under it. Against 10 measured activation energies of H₂'s reaction with dangling bonds and of the H's loss, with zero-point terms, HSE06 was 0.35 eV off on average (16% of their size). That missed our marks, but beat predicting no change between like cases. The others' mean misses were: HISS 0.36 eV (17%), r²SCAN 0.39 eV (18%). At the Si and Ge of a channel, its barriers counted from H₂ in the gas were on average 0.33 eV too low (21%), and its energies to free an H atom 0.48 eV too high (18%). Some of the measured barriers count from H₂ dissolved in the oxide, which could move that first error by 0.1 eV (6%) either way. Those are all in Si, SiGe, SiC or SiO₂, and no other material's, passivant's or step's energy was checked."], "members": [{"member": "at a depth of 1.3 Å (N133, which was bonded to four Ga)", "note": "The two paths differ in whether Ga118–H267 changes, so some of the functionals' spread may come from that.", "HSE06": 1.84, "HISS": 1.89, "r²SCAN": 1.72}, {"member": "at a depth of 3.9 Å (N101, which was bonded to four Ga)", "note": "The two paths differ in whether Ga115–H267 and Ga118–H267 change, so some of the functionals' spread may come from that.", "HSE06": 1.33, "HISS": 1.51, "r²SCAN": 1.28}, {"member": "at a depth of 6.5 Å (N68, which was bonded to four Ga)", "note": "The two paths differ in whether Ga53–Ga80 changes, so some of the functionals' spread may come from that.", "HSE06": 1.37, "HISS": 1.48, "r²SCAN": 1.29}], "agreement": {"margin": 0.05, "all methods": {"on_each_member's_sign": {"agree": 3, "disagree": 0}, "on_each_pair's_order": {"agree": 2, "disagree": 0, "too_close_to_tell": 1}}, "HISS against HSE06": {"on_each_member's_sign": {"agree": 3, "disagree": 0}, "on_each_pair's_order": {"agree": 2, "disagree": 0, "too_close_to_tell": 1}, "mean_difference": 0.113, "mean_absolute_difference_as_percent_of_the_mean_size": 7.5, "mean_absolute_difference_in_changes_between_members_as_percent_of_their_mean_size": 25.5}, "r²SCAN against HSE06": {"on_each_member's_sign": {"agree": 3, "disagree": 0}, "on_each_pair's_order": {"agree": 2, "disagree": 0, "too_close_to_tell": 1}, "mean_difference": -0.0833, "mean_absolute_difference_as_percent_of_the_mean_size": 5.5, "mean_absolute_difference_in_changes_between_members_as_percent_of_their_mean_size": 13.7}}}, {"quantity": "the reaction energy, in eV", "methods_and_checks": ["Plane-wave PAW DFT, with waves that fade out about a cutoff of 510 eV and end at 561, the one k-point (¼, ¼, ¼) and 0.01 eV of Gaussian smearing. A learned potential proposed each route, and r²SCAN and HSE06 each relaxed its ends and its elastic band, unless a member's note says otherwise. The other hybrids are single points on HSE06's path, and the other functionals on r²SCAN's. Each member has its own lowest route, so the partner atoms can differ, as well as what the series changes. A route has a start and an end. Each is this route's own local minimum, with the reactants or the products side by side, and their lowest form can lie well under it. Against 10 measured activation energies of H₂'s reaction with dangling bonds and of the H's loss, with zero-point terms, HSE06 was 0.35 eV off on average (16% of their size). That missed our marks, but beat predicting no change between like cases. The others' mean misses were: HISS 0.36 eV (17%), r²SCAN 0.39 eV (18%). At the Si and Ge of a channel, its barriers counted from H₂ in the gas were on average 0.33 eV too low (21%), and its energies to free an H atom 0.48 eV too high (18%). Some of the measured barriers count from H₂ dissolved in the oxide, which could move that first error by 0.1 eV (6%) either way. Those are all in Si, SiGe, SiC or SiO₂, and no other material's, passivant's or step's energy was checked."], "members": [{"member": "at a depth of 1.3 Å (N133, which was bonded to four Ga)", "note": "The two paths differ in whether Ga118–H267 changes, so some of the functionals' spread may come from that.", "HSE06": -0.51, "HISS": -0.41, "r²SCAN": -0.42}, {"member": "at a depth of 3.9 Å (N101, which was bonded to four Ga)", "note": "The two paths differ in whether Ga115–H267 and Ga118–H267 change, so some of the functionals' spread may come from that.", "HSE06": 0.89, "HISS": 0.99, "r²SCAN": 0.91}, {"member": "at a depth of 6.5 Å (N68, which was bonded to four Ga)", "note": "The two paths differ in whether Ga53–Ga80 changes, so some of the functionals' spread may come from that.", "HSE06": 0.89, "HISS": 1.05, "r²SCAN": 0.91}], "agreement": {"margin": 0.05, "all methods": {"on_each_member's_sign": {"agree": 3, "disagree": 0}, "on_each_pair's_order": {"agree": 2, "disagree": 0, "too_close_to_tell": 1}}, "HISS against HSE06": {"on_each_member's_sign": {"agree": 3, "disagree": 0}, "on_each_pair's_order": {"agree": 2, "disagree": 0, "too_close_to_tell": 1}, "mean_difference": 0.12, "mean_absolute_difference_as_percent_of_the_mean_size": 15.7, "mean_absolute_difference_in_changes_between_members_as_percent_of_their_mean_size": 4.3}, "r²SCAN against HSE06": {"on_each_member's_sign": {"agree": 3, "disagree": 0}, "on_each_pair's_order": {"agree": 2, "disagree": 0, "too_close_to_tell": 1}, "mean_difference": 0.0433, "mean_absolute_difference_as_percent_of_the_mean_size": 5.7, "mean_absolute_difference_in_changes_between_members_as_percent_of_their_mean_size": 5.0}}}]}